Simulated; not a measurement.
{"formula": "Ca2LaSi4", "space_group": "Immm", "property": "electric field gradients and quadrupole couplings", "method": {"name": "r²SCAN", "program": "dft", "known_error": "In our tests on 74 crystals, 83 quadrupole couplings of various elements lay typically 10% from the measured ones, and within 25% four times in five, though small ones can be far off."}, "notes": ["The gradients are for atoms at rest. Vzz is the tensor's principal value of largest size. A coupling is the size of eQVzz/h, for the isotope's tabulated quadrupole moment Q (Stone, IAEA, INDC(NDS)-0833, 2021). A site's number counts its element's sites in the structure's order."], "caution": "Some of these results are doubtful; see the notes after them.", "values": {"sites": {"Ca": {"Vzz_1e21_V_per_m2": 0.39, "asymmetry": 0.61, "isotope": "43Ca", "quadrupole_coupling_size_MHz": 0.381, "highest_NQR_line_MHz": 0.079}, "La": {"Vzz_1e21_V_per_m2": -4.58, "asymmetry": 0.51, "Vzz_axis": "along a", "isotope": "139La", "quadrupole_coupling_size_MHz": 22.8, "highest_NQR_line_MHz": 4.75}, "Si1": {"Vzz_1e21_V_per_m2": -2.8, "asymmetry": 0.52}, "Si2": {"Vzz_1e21_V_per_m2": -3.3, "asymmetry": 0.37}}}, "structure": {"cell": {"a": 3.916, "b": 4.528, "c": 17.909}, "sites": [["Ca", "4i", 0, 0, 0.1835], ["La", "2b", 0, 0.5, 0.5], ["Si", "4i", 0, 0, 0.3565], ["Si", "4j", 0.5, 0, 0.4331]], "relaxed_in": "r²SCAN", "starting_structure": "a calculated one from the Alexandria database"}, "ground_state": {"method": "r²SCAN", "program": "dft", "energy_above_hull_meV_per_atom": 3, "magnetic_order": "none"}, "notes_on_the_results": {"notes": ["At Ca, Si1 and Si2, a coarser mesh of k-points may change the gradient by up to a quarter, or by 0.04 × 10²¹ V/m² where it is small."]}, "run_times": {"this_property": ["r²SCAN single point with electric field gradients, 2 runs (7 atoms): 8 s (1,296 k-points) and 14 s (3,087 k-points) on 16 vCPUs (AMD EPYC)."]}}